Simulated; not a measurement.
{"formula": "TaNbS", "space_group": "P4/nmm", "property": "orbital make-up of the electronic states", "method": {"name": "r²SCAN, with Löwdin's projections of the states", "program": "our DFT code", "known_error": "In our tests on 61 crystals, our DFT code and VASP agreed within 0.05 eV on a centre and 1 point on a share nine times in ten, but another choice of orbitals often changes a share by 10 to 60% of itself, and typically moves a centre by 0.1 eV, or by 0.3 for an early metal's d and 0.7 for a metal's p."}, "notes": ["Our DFT code projects the states on free atoms' orbitals, made orthogonal by Löwdin's method, and our own script averages over energy, so counts and shares are approximate.", "A shell's centre is the mean energy of the middle 80% of its filled states, over all its element's atoms, and its marks are the means around their 10% and 90% points. Its count includes its share of the bonds, so a formally empty shell has one too.", "Energies are from the Fermi level, and states are counted down to −17 eV. A shell may have gaps between its marks, so its centre is a mean and needn't be a level. Weight in a distant band can pull a mark far out, and the centre too.", "Densities of states are of both spins, and are converged to about 5%, except beside narrow peaks and in dips. Those at the Fermi level are averaged over about 0.1 eV, so beside a steep edge they take in its tail.", "The rest of the states lies in shells that aren't named, such as most elements' outer s, or in no orbital, as between the atoms. Most metals' empty p shells aren't projected on, so their neighbours' counts and shares take in part of that weight.", "These states are calculated without spin–orbit coupling, which would split Ta 5d."], "structure": {"origin_choice": 2, "cell": {"a": 3.33, "c": 9.358}, "sites": [["Ta", "2c", 0.25, 0.25, 0.0838], ["Nb", "2c", 0.25, 0.25, 0.7306], ["S", "2c", 0.25, 0.25, 0.3689]], "relaxed_in": "r²SCAN", "starting_structure": "a calculated one from the Open Quantum Materials Database"}, "values": {"filled_shells": {"Ta 5d": {"electrons_per_atom": 4.0, "centre_eV": -2.23, "lower_mark_eV": -4.5, "upper_mark_eV": -0.8}, "Nb 4d": {"electrons_per_atom": 4.2, "centre_eV": -3.14, "lower_mark_eV": -7.9, "upper_mark_eV": -0.6}, "S 3p": {"electrons_per_atom": 4.4, "centre_eV": -5.48, "lower_mark_eV": -7.2, "upper_mark_eV": -2.9}}, "states_at_the_fermi_level_per_eV_per_atom": 0.64, "mean_states_per_eV_per_atom_in_ranges_from_the_fermi_level": {"−1.5 to 0 eV": 0.6, "−0.3 to 0 eV": 0.44, "0 to 0.3 eV": 0.55, "0 to 1.5 eV": 0.66}, "shares_at_the_fermi_level_percent": {"Nb 4d": 49, "Ta 5d": 36, "S 3p": 8, "the rest": 7}, "states_at_the_fermi_level_per_eV_per_atom_of_its_element": {"Ta 5d": 0.69, "Nb 4d": 0.94, "S 3p": 0.15}}, "ground_state": {"method": "r²SCAN", "program": "our DFT code", "energy_above_hull_meV_per_atom": 9, "magnetic_order": "none"}, "notes_on_the_results": {"notes": ["Within 1.5 eV of the Fermi level the density of states, per eV and atom and averaged over about 0.1 eV, is highest (1.11) at −1.45 eV. It stays above half of that from −2.58 to −0.88 eV, which reaches beyond those 1.5 eV. Within 1.5 eV of the Fermi level it is lowest (0.33) at −0.30 eV."]}, "run_times": {"this_property": ["Our DFT code, r²SCAN single point with density of states (6 atoms, 484 k-points, 2,800-point k-mesh for the density of states): 22 s on 4 vCPUs (AMD EPYC)."]}}